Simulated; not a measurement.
{"formula": "Rb2SrZn3F12", "space_group": "R-3m", "property": "magnetic ground state among collinear orders", "method": {"name": "r²SCAN", "program": "dft", "known_error": "On oxides and halides that come out as metals without a U in our tests, it told rightly whether a magnet has a net moment or is an antiferromagnet in 25 of 44, and gave moments to 32 of 38 that have no magnetic order. Its competing phases and elements may have used any of our builds. Put on one zero, their energies agreed within 0.13 meV per atom in nine of ten, but about one magnetic run in fifty ended in another state."}, "notes": ["The moments are spins alone, and a site's is that within a sphere whose radius is about 0.4 of its atom's shortest bond.", "A label such as F1 counts that element's sites, in the structure's order.", "Without a U, r²SCAN can turn an insulating oxide or halide with moments into a metal.", "r²SCAN can give a metal moments that are too large, or that the real one lacks, and can choose the wrong order."], "caution": "Some of these results are doubtful; see the notes after them.", "structure": {"cell": {"a": 7.513, "c": 16.692}, "sites": [["Rb", "6c", 0, 0, 0.3917], ["Sr", "3a", 0, 0, 0], ["Zn", "9d", 0.5, 0, 0.5], ["F", "18h", 0.1258, 0.8742, 0.1491], ["F", "18h", 0.1528, 0.8472, 0.7211]], "relaxed_in": "r²SCAN", "starting_structure": "a calculated one from the Alexandria database"}, "values": {"magnetic_order": "ferromagnetic", "kind_of_order_is_decided_in_this_method": false, "net_moment_μB_per_formula_unit": 2.0, "magnetisation_T": 0.086, "site_moments_μB": {"Zn": 0.22, "F1": 0.1, "F2": 0.13}, "spin_polarisation_at_fermi_level_percent": -100, "whole_band_gap_of_the_insulating_spin_eV": 6.58, "list_of_orders": [{"order": "parallel spins", "energy_meV_per_magnetic_atom": 0}, {"order": "spins opposed in none of the Zn–Zn pairs at 3.76 Å and all at 5.97 Å", "energy_meV_per_magnetic_atom": 1.0}, {"order": "spins opposed in 1/3 of the Zn–Zn pairs at 3.76 Å and 1/3 at 5.97 Å", "energy_meV_per_magnetic_atom": 22}, {"order": "spins opposed in 1/3 of the Zn–Zn pairs at 3.76 Å and 1/6 at 5.97 Å", "energy_meV_per_magnetic_atom": 22}]}, "ground_state": {"method": "r²SCAN", "program": "dft", "energy_above_hull_meV_per_atom": 19}, "notes_on_the_results": {"notes": ["By their coarse meshes of k-points, the list's energies can be several meV off.", "The polarisation is averaged over about 0.1 eV, and is negative since it favours the minority spin.", "The magnetic order is undecided, since the lowest states are too close to rank with confidence. One of them has opposed spins and no net moment, and the values are for another. The pairs that F bridges at over 140° are Zn–F–Zn at 3.76 Å (143°).", "This is the lowest state found from nine collinear starts. The list's distances and energies, per Zn, are from rougher runs with fewer k-points, on the structure relaxed from parallel spins. With the full k-points, and relaxed only where that promised a gain, the best other state lies 1.1 meV per Zn higher. The list leaves out further states, from +40 up.", "The ground state's Fermi level lies about 0.3 eV below a gap of about 5.9 eV, with 2 holes between them for every 18 atoms. It is a half-metal, with its gap in the majority spin."]}}